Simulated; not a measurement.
{"formula": "Yb", "space_group": "Fm-3m", "property": "sound speeds, the Debye temperature, and rough estimates of the thermal conductivity", "method": {"name": "Christoffel's equation for sound, starting from the crystal as relaxed in r²SCAN", "program": "VASP 6.6.1", "run_in": "r²SCAN", "by_quantity": ["Debye temperature, longitudinal speed of sound, transverse speed of sound: r²SCAN, from the elastic constants"], "in_general": "The elastic constants, from strained cells in the ground state's own method, give the speeds and the Debye temperature. Cahill's model gives the conductivity of a glass, and Slack's formula a rough one for the crystal, with no scattering calculated and the anharmonicity guessed from Poisson's ratio. In our test on 51 measured crystals, with r²SCAN's elastic constants, Slack's was typically off by a factor of 2.6, either way. The ground state's own program gives the stresses. Our own scripts fit the elastic constants to them, and apply the published formulas."}, "values": {"longitudinal_sound_speed_of_a_polycrystal_in_km/s": 2.11, "shear_sound_speed_of_a_polycrystal_in_km/s": 1.18, "Debye_mean_of_the_sound_speeds_in_km/s": 1.16, "highest_sound_speed_in_any_direction_in_km/s": 2.65, "lowest_sound_speed_in_any_direction_in_km/s": 0.54, "acoustic_impedance_of_a_polycrystal_in_MRayl": 17.4, "Debye_temperature_from_the_elastic_constants_in_K": 106, "least_lattice_thermal_conductivity_at_300_K_by_Cahill's_model_in_W/(m_K)": 0.23, "lattice_thermal_conductivity_at_300_K_by_Slack's_formula_in_W/(m_K)": null}, "structure": {"cell": {"a": 5.185}, "sites": [["Yb", "4a", 0, 0, 0]], "relaxed_in": "r²SCAN", "starting_structure": "a measured one from the Crystallography Open Database"}, "notes_on_the_results": {"notes": ["Sound, from the elastic constants by VASP's r²SCAN: in a polycrystal 2.11 km/s lengthwise and 1.18 in shear, from a bulk modulus of 21.3 GPa, a shear modulus of 11.5 GPa and a density of 8.25 g/cm³. Its acoustic impedance is 17.4 MRayl.", "The three waves' speeds in km/s are 1.83, 1.83 and 1.73 along a. Over all directions they range from 0.54 to 2.65.", "Debye temperature: 106 K, from a mean speed of 1.16 km/s, which is over the single crystal's directions and weights the slowest waves most.", "Cahill's model gives 0.23 W/(m K) at 300 K for the conductivity that its lattice would have as a glass, which is roughly the least that it could have.", "In r²SCAN it is a metal, whose electrons carry and scatter heat, so Slack's estimate is left out."]}, "run_times": {"this_calculation": ["The learned potential PET-OMat, finite-difference Hessian to precondition DFT's relaxation, 2 runs (1 atom): 1 s each on 4 vCPUs (AMD EPYC).", "VASP, r²SCAN relaxation in a fixed cell for the elastic constants, 2 runs (1 atom, 22×22×22 k-mesh, 1 step): 4.3 to 4.5 min each on 16 vCPUs (AMD EPYC).", "Together these used 2.4 vCPU-hours."]}}